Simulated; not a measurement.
{"formula": "TaWIr6", "space_group": "P4/mmm", "property": "plasma frequency and Fermi velocity", "method": {"name": "r²SCAN", "program": "The DFT code and BoltzTraP2 26.3.1", "known_error": "In our tests on 28 metals, its plasma frequencies missed the measured ones by 13% in the median and were mostly too high, most of all in the magnets Fe and FeSn, at 1.7 and 2.6 times the measured."}, "notes": ["BoltzTraP2 interpolated the bands from 420 irreducible k-points. The sums over the Fermi surface are at 300 K, without spin–orbit coupling. The plasma frequency is Drude's, unscreened. All electrons are taken to have one mean free path λ, which isn't calculated. Correlations that make electrons heavier are left out."], "structure": {"cell": {"a": 5.495, "c": 3.883}, "sites": [["Ta", "1a", 0, 0, 0], ["W", "1c", 0.5, 0.5, 0], ["Ir", "2f", 0, 0.5, 0], ["Ir", "4k", 0.2536, 0.2536, 0.5]], "relaxed_in": "r²SCAN", "starting_structure": "a calculated one from the Alexandria database"}, "values": {"plasma_frequency_eV": 5.54, "rms_fermi_velocity_1e5_m_per_s": 6.82, "resistivity_times_mean_free_path_1e-16_ohm_m2": 11.6, "lowest_plasma_frequency_eV": 5.47, "highest_plasma_frequency_eV": 5.57, "resistivity_times_mean_free_path_along_best_axis_1e-16_ohm_m2": 11.5, "resistivity_times_mean_free_path_along_worst_axis_1e-16_ohm_m2": 11.7}, "ground_state": {"method": "r²SCAN", "program": "dft", "energy_above_hull_meV_per_atom": 31, "magnetic_order": "none"}, "notes_on_the_results": {"notes": ["The plasma frequency is 5.57 eV in the ab plane and 5.47 along c, with a root mean square of 5.54. On their own k-mesh, these sums have 0.37 states per eV and atom at the Fermi level.", "The resistivity times λ is 11.7 × 10⁻¹⁶ Ω m² in the ab plane and 11.5 along c, with a harmonic mean of 11.6.", "The remaining notes are on the crystal's structure and ground state.", "The crystal lies 31 meV per atom above another structure of this formula, one from OQMD in space group P-6m2."]}, "run_times": {"this_property": ["r²SCAN single point with band energies, 2 runs (8 atoms, 350 k-points): 14 s (bands at 74 k-points) and 19 s (bands at 180 k-points) on 4 vCPUs (Intel Xeon).", "r²SCAN single point with band energies, 3 runs (8 atoms, 350 k-points): from 10 s (bands at 320 k-points) to 27 s (bands at 420 k-points) on 16 vCPUs, summing to 49 s.", "BoltzTraP2, band interpolation and Boltzmann transport, 3 runs (8 atoms, 8 bands): from 7 s (74 irreducible k-points) to 11 s (420 irreducible k-points) on 4 vCPUs (Intel Xeon), summing to 27 s.", "Together these used 17 vCPU-minutes."]}}